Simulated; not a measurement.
{"formula": "LaY12Co6", "space_group": "Im-3", "property": "relaxed structure and formation energy", "method": {"name": "r²SCAN", "program": "dft", "known_error": "On magnetic metals in our tests, it missed measured formation enthalpies by 0.08 eV per atom and volumes by 2% on average. Its competing phases and elements may have used any of our builds. Put on one zero, their energies agreed within 0.13 meV per atom in nine of ten, but about one magnetic run in fifty ended in another state."}, "notes": ["A learned potential took the relaxation's first steps, and DFT finished it. No distortion of lower symmetry was looked for, except any that an order of spins or orbitals brings, so the crystal may be unstable against one.", "The hull is built from a list of measured and predicted phases of these elements, in the same method. Most of those were relaxed by a learned potential and then loosely by DFT, which in a few left the potential's cell as it was.", "In our tests the cohesive energies of 22 transition metals missed by 0.4 eV per atom on average, and a compound carries its elements' errors in proportion.", "The states at the Fermi level are averaged over about 0.1 eV.", "The formation energy is relative to double hcp La, hcp Y (ferromagnetic in r²SCAN, unlike the real metal; the moments lower that metal by about 40 meV per Y atom) and ferromagnetic fcc Co (lower in r²SCAN than its usual form).", "Our list of phases has no other structure of this formula, so none was compared.", "r²SCAN puts the magnetic metals Cr, Fe and Co too low in energy beside many of their compounds, so one that has been made can seem unstable, most of all where that element is among its competing phases. In our tests, the formation energies of CoSb, Co₂P, Zr₂Co, HfCo₂, FeGe, FeSi and Cr₃Si lay about 0.1 to 0.2 eV per atom above measured ones, but those of Pt's alloys with Cr or Fe (CrPt₃, FePt, FePt₃ and Fe₃Pt) lay about as far below.", "r²SCAN can give a metal moments that are too large, or that the real one lacks, and can choose the wrong order."], "structure": {"cell": {"a": 9.912}, "sites": [["La", "2a", 0, 0, 0], ["Y", "24g", 0, 0.1918, 0.3118], ["Co", "12e", 0.1102, 0, 0.5]], "relaxed_in": "r²SCAN", "before_relaxation": {"source": "a calculated one from the Alexandria database", "space_group": "Im-3", "cell": {"a": 9.849}, "sites": [["La", "2a", 0, 0, 0], ["Y", "24g", 0, 0.1943, 0.3098], ["Co", "12e", 0.1119, 0, 0.5]]}}, "values": {"formation_energy_eV_per_atom": 0.003, "energy_above_hull_meV_per_atom": 77, "cohesive_energy_eV_per_atom": 4.3, "band_gap_eV": 0.0, "states_at_fermi_level_per_eV_per_atom": 0.89, "unenhanced_sommerfeld_coefficient_mJ_per_K2_per_mol_of_atoms": 2.1, "density_g_per_cm3": 5.32, "volume_Å3_per_atom": 25.63, "magnetic_order": "ferromagnetic", "kind_of_order_is_decided_in_this_method": true, "net_moment_μB_per_formula_unit": 2.79, "dimensions_of_bonding": 3, "is_polar": false, "nearest_neighbours_Å": {"Co–Co": 2.19, "Y–Co": 2.71, "La–Y": 3.63}, "neighbours": {"La": "12 Y at 3.63 Å [icosahedron]", "Y": "3 Co (1 at 2.71 and 2 at 2.88 Å), 4 Y at 3.58 Å and 1 La at 3.63 Å", "Co": "1 Co at 2.19 Å and 6 Y (2 at 2.71 and 4 at 2.88 Å)"}, "lowest_mixture_of_other_formulas": [{"formula": "YCo", "space_group": "R-3m", "share_of_atoms": 0.605, "formation_energy_eV_per_atom": -0.116, "structure_is_from": "the Materials Project"}, {"formula": "Y", "share_of_atoms": 0.329}, {"formula": "La4Co", "space_group": "I4_1/amd", "share_of_atoms": 0.066, "formation_energy_eV_per_atom": -0.05, "structure_is_from": "Alexandria"}], "energy_above_that_mixture_meV_per_atom": 77}, "run_times": {"relaxation_and_ground_state": ["The learned potential PET-OMat, first guess at the structure, which DFT may not use (19 atoms): 7 s on 4 vCPUs (AMD EPYC).", "r²SCAN single point, 4 runs (19 atoms): from 13 s (4×4×4 k-mesh, light settings) to 69 s (4×4×4 k-mesh, spin-polarised, light settings) on 4 vCPUs (Intel Xeon), summing to 2.8 min.", "r²SCAN single point, 13 runs (spin-polarised): from 17 s (38 atoms, 32 k-points, light settings) to 1.8 min (38 atoms, 108 k-points) on 16 vCPUs (Intel Xeon), summing to 12 min.", "r²SCAN relaxation, 2 runs (spin-polarised, 5 steps): 96 s (19 atoms, 5×5×5 k-mesh) and 3.8 min (38 atoms, 108 k-points) on 16 vCPUs (Intel Xeon).", "r²SCAN single point with band energies (19 atoms, 6×6×6 k-mesh, bands at 35 k-points, spin-polarised): 59 s on 16 vCPUs (Intel Xeon).", "Together these used 5.2 vCPU-hours."]}}